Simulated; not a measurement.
{"material": "TiP on AlGaN₂(0001)", "family": "contacts to nitride semiconductors", "design": {"semiconductor": "AlGaN2", "face": "(0001)", "contact": "TiP"}, "name": "TiP on AlGaN₂(0001)", "semiconductor": "AlGaN2", "semiconductor_face": "(0001)", "contact": "TiP", "contact_structure": "relaxed from COD 9008969", "contact_space_group": "P6_3/mmc", "spin": "none, so any magnetic order is left out", "terminating_element": null, "segregated_element": null, "method": "Periodic cells of alternating semiconductor and contact, each with two interfaces and its own orientation of the contact, which takes the strain. The learned potential PET-MAD chose each cell's endings and arrangement. Our DFT code then relaxed all but the semiconductor's middle in r²SCAN (PAW, 480 eV). A barrier joins r²SCAN's Fermi level to the bulk's HSE06 band edges through the electrostatic potential in that middle, with spin–orbit coupling in the valence edge. It is the named face's, and the interface energy is the mean of that face's and the opposite one's. The interface energy is against the bulk semiconductor and the strained contact, whose strain energy is the learned potential's, at the chemical potentials given, which are in the middle of any range that is left free, and against the pure element for any added atoms. That with no reservoir has each cell at the potentials that favour it least, of those that the two crystals allow with the difference between the two mixed elements held as given. A relaxation has settled once its forces are under 0.12 eV/Å and the next step promises under 0.03 eV, or once they are under 0.35 eV/Å and two steps have gained under 0.03 eV.", "check_against_measurements": {"summary": "This method failed its comparison with measurements on such contacts. Against published electron barriers of 13 contacts on GaN and AlN, it was 1.16 eV off (root mean square), though studies of n-type and p-type layers differ by more than that among themselves. Within one study, the difference between two contacts was 1.00 eV off, which is worse than the 0.42 eV of predicting none. AlGaN₂, BN, most compounds and interface energies are unchecked. That comparison came before the search was made to favour stoichiometric faces, and a rerun of most of its cases was still worse than predicting none. The calculated gaps of GaN and AlN are 3.15 and 5.61 eV, against a measured 3.43 (Liu et al., MRS Proceedings) and 6.02 (Physical Review B 82, 075208, 2010). So these values are this method's, and aren't known to be a real contact's.", "properties": {}}, "notes": ["with one cell, the barrier is that of the arrangement found, and another search could give a different one", "across this face the ordered alloy is a stack of pure planes, and each face is tried with only three of its four endings, so which parent compound's layer the contact meets, and a surplus of up to a plane, needn't be a preference", "on this polar face the barrier is rough, as the potential's slope in the semiconductor's middle is followed in a straight line to the face", "every interface is clean and at 0 K; the search lets the outer 3 to 4 Å of each crystal mix, which for a reactive metal can take up most or all of the contact, as that may be only 11 Å thick", "the search is short and can miss the lowest arrangement, and the barriers have no image lowering or band bending", "the k-mesh is shifted to leave out the zone's centre, so states at a band's very edge aren't sampled; a negative barrier means that the Fermi level lies in the band, and its size is rough", "VASP supplied the band edges' small steps from the k-mesh to the true extrema, and the spin–orbit shift", "the two mixed elements' chemical potentials differ as the energies of formation of AlN and GaN do, or as nearly as the contact allows", "in choosing the cells, any more or less N than a stoichiometric face has was priced at whichever end of the semiconductor's range of chemical potentials favours it least", "AlGaN₂ is an ordered crystal, which stands for the alloy with equal parts", "the search could add or remove outer atoms, so the element that meets the contact needn't be the one that usually ends this face"], "caution": "Some of these results are doubtful; see the notes after them.", "electron_barrier_eV": 0.94, "hole_barrier_eV": 3.24, "hse06_band_gap_eV": 4.18, "interface_energy_J_per_m2": 0.09, "interface_energy_with_no_reservoir_J_per_m2": 2.08, "values_are": "means over the cells", "cells_without_a_result": 0, "barrier_standard_error_eV": 0.27, "barrier_standard_error_is": "from the 0.27 eV by which such a contact's cells usually scatter", "chemical_potentials_against_the_elements_eV": {"Al": -2.6, "Ga": -0.65, "N": -0.65, "Ti": -1.32, "P": -1.32}, "cells": [{"contact_face": "(0001)", "contact_strains_percent": [3.9, 3.9], "area_angstrom2": 34.3, "formula": "Al16Ga15N36P12Ti16", "electron_barrier_eV": 0.94, "hole_barrier_eV": 3.24, "interface_energy_J_per_m2": 0.09, "rough_electron_barrier_at_the_opposite_face_eV": 1.31, "k_mesh": [6, 6, 1], "largest_force_eV_per_angstrom": 0.091, "relaxation_settled": true, "thickest_mixed_layer_angstrom": 0.4, "contact_atoms": 28, "contact_atoms_over_3.6_angstrom_from_the_semiconductors": 15, "structure_from_the_learned_potential": {"lattice_angstrom": [[6.291, 0.0, 0.0], [-3.145, 5.448, 0.0], [1.05, -0.008, 34.636]], "species": ["Ti", "Ti", "Ti", "P", "P", "P", "Ti", "Ti", "Ti", "N", "N", "N", "N", "Ga", "Ga", "Ga", "N", "N", "N", "N", "Al", "Al", "Al", "Al", "N", "N", "N", "N", "Ga", "Ga", "Ga", "Ga", "N", "N", "N", "N", "Al", "Al", "Al", "Al", "N", "N", "N", "N", "Ga", "Ga", "Ga", "Ga", "N", "N", "N", "N", "Al", "Al", "Al", "Al", "N", "N", "N", "N", "Ga", "Ga", "Ga", "Ga", "N", "N", "N", "N", "Al", "Al", "Al", "Al", "N", "N", "N", "N", "Ti", "Ti", "Ti", "Ti", "P", "P", "P", "Ti", "Ti", "Ti", "P", "P", "P", "Ti", "Ti", "Ti", "P", "P", "P"], "cartesian_positions_angstrom": [[-1.027, 5.473, -14.847], [-1.09, 1.818, -14.849], [2.108, 3.589, -14.847], [4.167, -0.018, -13.483], [1.042, 1.839, -13.48], [4.214, 3.615, -13.482], [-0.003, -0.005, -12.45], [-0.004, 3.63, -12.09], [3.145, 1.813, -10.094], [1.524, 2.786, -10.544], [-0.03, 5.369, -10.545], [-1.494, 2.733, -10.545], [3.144, 5.446, -10.474], [-1.592, 4.527, -9.791], [1.572, 4.56, -9.79], [0.02, 1.803, -9.791], [1.577, 4.549, -7.868], [-1.583, 4.538, -7.868], [0.007, 1.808, -7.868], [3.146, 1.815, -8.023], [4.71, 2.714, -7.32], [3.141, 0.01, -7.319], [1.584, 2.722, -7.319], [3.145, 5.448, -7.272], [-0.001, 0.001, -5.41], [-1.58, 2.719, -5.442], [3.142, 0.009, -5.442], [1.58, 2.722, -5.442], [1.568, 4.54, -4.751], [3.145, 1.817, -4.745], [-1.57, 4.538, -4.751], [0.0, 1.821, -4.751], [1.573, 4.54, -2.798], [3.145, 1.816, -2.798], [-1.573, 4.54, -2.798], [0.0, 1.816, -2.798], [0.0, 0.0, -2.226], [-1.573, 2.724, -2.226], [3.145, 0.0, -2.226], [1.573, 2.724, -2.226], [0.0, 0.0, -0.334], [-1.573, 2.724, -0.334], [3.145, 0.0, -0.334], [1.573, 2.724, -0.334], [1.573, 4.54, 0.334], [3.145, 1.816, 0.334], [-1.573, 4.54, 0.334], [0.0, 1.816, 0.334], [1.573, 4.54, 2.3], [3.145, 1.816, 2.3], [-1.573, 4.54, 2.3], [0.0, 1.816, 2.3], [0.0, 0.0, 2.872], [-1.573, 2.724, 2.872], [3.145, 0.0, 2.872], [1.573, 2.724, 2.872], [-0.002, 0.004, 4.782], [-1.571, 2.724, 4.782], [3.144, 0.001, 4.775], [1.569, 2.723, 4.782], [1.57, 4.541, 5.409], [3.145, 1.816, 5.41], [-1.572, 4.542, 5.409], [-0.001, 1.817, 5.426], [1.571, 4.538, 7.391], [-1.574, 4.542, 7.39], [3.147, 1.815, 7.391], [-0.001, 1.816, 7.459], [3.142, 5.42, 7.938], [4.695, 2.74, 7.939], [1.597, 2.735, 7.94], [3.145, -0.001, 7.949], [3.142, -0.002, 9.836], [3.132, 5.392, 9.861], [1.623, 2.74, 9.863], [4.676, 2.761, 9.862], [-0.002, 1.815, 10.375], [3.18, 1.813, 10.789], [1.556, 4.51, 10.794], [-1.594, 4.569, 10.794], [-0.004, 1.798, 12.688], [3.142, 3.622, 12.58], [-0.003, 5.439, 12.616], [4.146, 1.81, 14.117], [1.066, -0.055, 14.116], [1.074, 3.656, 14.118], [2.078, 1.801, 15.438], [-1.039, 3.608, 15.438], [2.098, 5.448, 15.438], [-0.004, 1.798, 16.746], [3.148, 3.619, 16.742], [-0.005, 5.438, 16.748], [-2.099, 5.432, 18.273], [4.188, 1.803, 18.28], [1.048, 3.622, 18.294]]}, "structure_relaxed_in_r2scan": {"lattice_angstrom": [[6.291, 0.0, 0.0], [-3.145, 5.448, 0.0], [1.047, -0.003, 34.645]], "species": ["Ti", "Ti", "Ti", "P", "P", "P", "Ti", "Ti", "Ti", "N", "N", "N", "N", "Ga", "Ga", "Ga", "N", "N", "N", "N", "Al", "Al", "Al", "Al", "N", "N", "N", "N", "Ga", "Ga", "Ga", "Ga", "N", "N", "N", "N", "Al", "Al", "Al", "Al", "N", "N", "N", "N", "Ga", "Ga", "Ga", "Ga", "N", "N", "N", "N", "Al", "Al", "Al", "Al", "N", "N", "N", "N", "Ga", "Ga", "Ga", "Ga", "N", "N", "N", "N", "Al", "Al", "Al", "Al", "N", "N", "N", "N", "Ti", "Ti", "Ti", "Ti", "P", "P", "P", "Ti", "Ti", "Ti", "P", "P", "P", "Ti", "Ti", "Ti", "P", "P", "P"], "cartesian_positions_angstrom": [[-1.015, 5.503, -14.85], [-1.111, 1.813, -14.853], [2.132, 3.574, -14.85], [4.185, -0.033, -13.507], [1.026, 1.839, -13.504], [4.228, 3.634, -13.504], [0.002, -0.005, -12.45], [0.0, 3.633, -12.17], [3.145, 1.816, -10.064], [1.536, 2.774, -10.493], [-0.024, 5.391, -10.493], [-1.512, 2.732, -10.491], [3.146, 5.448, -10.465], [-1.595, 4.532, -9.801], [1.577, 4.564, -9.802], [0.018, 1.801, -9.802], [1.577, 4.549, -7.853], [-1.583, 4.539, -7.852], [0.006, 1.808, -7.853], [3.145, 1.816, -7.988], [4.711, 2.716, -7.329], [3.141, 0.01, -7.328], [1.583, 2.722, -7.328], [3.145, 5.448, -7.277], [-0.0, 0.0, -5.398], [-1.578, 2.719, -5.43], [3.144, 0.007, -5.43], [1.58, 2.722, -5.43], [1.568, 4.539, -4.762], [3.145, 1.816, -4.754], [-1.57, 4.537, -4.762], [0.001, 1.82, -4.762], [1.573, 4.54, -2.798], [3.145, 1.816, -2.798], [-1.573, 4.54, -2.798], [0.0, 1.816, -2.798], [0.0, 0.0, -2.226], [-1.573, 2.724, -2.226], [3.145, 0.0, -2.226], [1.573, 2.724, -2.226], [0.0, 0.0, -0.334], [-1.573, 2.724, -0.334], [3.145, 0.0, -0.334], [1.573, 2.724, -0.334], [1.573, 4.54, 0.334], [3.145, 1.816, 0.334], [-1.573, 4.54, 0.334], [0.0, 1.816, 0.334], [1.573, 4.54, 2.3], [3.145, 1.816, 2.3], [-1.573, 4.54, 2.3], [0.0, 1.816, 2.3], [0.0, 0.0, 2.872], [-1.573, 2.724, 2.872], [3.145, 0.0, 2.872], [1.573, 2.724, 2.872], [-0.001, 0.005, 4.77], [-1.568, 2.72, 4.77], [3.145, -0.001, 4.764], [1.567, 2.719, 4.77], [1.572, 4.538, 5.419], [3.145, 1.815, 5.419], [-1.574, 4.539, 5.42], [-0.001, 1.815, 5.445], [1.573, 4.534, 7.375], [-1.578, 4.538, 7.376], [3.146, 1.817, 7.375], [-0.002, 1.813, 7.455], [3.14, 5.414, 7.968], [4.691, 2.74, 7.968], [1.599, 2.734, 7.966], [3.144, -0.002, 7.955], [3.145, -0.002, 9.805], [3.128, 5.391, 9.876], [1.621, 2.733, 9.874], [4.675, 2.757, 9.876], [-0.005, 1.812, 10.359], [3.182, 1.784, 10.799], [1.524, 4.504, 10.801], [-1.582, 4.584, 10.809], [0.006, 1.812, 12.71], [3.142, 3.627, 12.607], [-0.004, 5.445, 12.626], [4.178, 1.822, 14.085], [1.044, -0.031, 14.09], [1.071, 3.646, 14.093], [2.088, 1.811, 15.444], [-1.043, 3.617, 15.445], [2.099, 5.452, 15.446], [0.001, 1.803, 16.756], [3.145, 3.634, 16.754], [-0.006, 5.44, 16.752], [-2.094, 5.44, 18.266], [4.188, 1.808, 18.282], [1.048, 3.629, 18.289]]}}], "notes_on_the_results": {"notes": ["in cell 1 the two interfaces together hold much more N than the semiconductor's formula gives, as the search could add and remove atoms; a real contact with less N to draw on could have another barrier", "the search could add or remove atoms at the chemical potentials given, as if from a reservoir, and the interface energy includes what that gained; had the two crystals been their only source, with pure elements left over or the alloy's proportions shifted, the same cells would give 2.08 J/m², or less if those elements reacted in turn"]}, "run_times": ["structure search with the learned potential PET-MAD (95 atoms): 896 s on 16 vCPUs (AMD EPYC).", "r²SCAN relaxation in our DFT code (95 atoms): 240 s on 16 vCPUs (Intel Xeon).", "r²SCAN single point in our DFT code (95 atoms): 454 s on 16 vCPUs (Intel Xeon)."]}